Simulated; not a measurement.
{"formula": "YNiAu", "space_group": "C2/m", "property": "plasma frequency and Fermi velocity", "method": {"name": "r²SCAN", "program": "The DFT code and BoltzTraP2 26.3.1", "known_error": "In our tests on 28 metals, its plasma frequencies missed the measured ones by 13% in the median and were mostly too high, most of all in the magnets Fe and FeSn, at 1.7 and 2.6 times the measured."}, "notes": ["BoltzTraP2 interpolated the bands from 1403 irreducible k-points. The sums over the Fermi surface are at 300 K, without spin–orbit coupling. The plasma frequency is Drude's, unscreened. All electrons are taken to have one mean free path λ, which isn't calculated. Correlations that make electrons heavier are left out."], "values": {"plasma_frequency_eV": 3.8, "rms_fermi_velocity_1e5_m_per_s": 3.85, "resistivity_times_mean_free_path_1e-16_ohm_m2": 14.2, "lowest_plasma_frequency_eV": 2.77, "highest_plasma_frequency_eV": 4.41, "resistivity_times_mean_free_path_along_best_axis_1e-16_ohm_m2": 10.6, "resistivity_times_mean_free_path_along_worst_axis_1e-16_ohm_m2": 25.1}, "structure": {"cell": {"a": 9.89, "b": 4.034, "c": 6.91, "beta": 125.55}, "sites": [["Y", "4i", 0.0597, 0, 0.3068], ["Ni", "4i", 0.3658, 0, 0.3323], ["Au", "4i", 0.3204, 0, 0.9018]], "relaxed_in": "r²SCAN", "starting_structure": "a calculated one from the Alexandria database"}, "ground_state": {"method": "r²SCAN", "program": "dft", "energy_above_hull_meV_per_atom": 65, "magnetic_order": "none"}, "notes_on_the_results": {"notes": ["The plasma frequency is 4.41 eV along b, 4.01 at 2° from the normal to the ab plane and 2.77 at 2° from a, with a root mean square of 3.80. On their own k-mesh, these sums have 0.70 states per eV and atom at the Fermi level.", "The resistivity times λ is 10.6 × 10⁻¹⁶ Ω m² along b, 12.9 at 4° from the normal to the ab plane and 25.1 at 4° from a, with a harmonic mean of 14.2."]}, "run_times": {"this_property": ["r²SCAN single point with band energies (6 atoms, 400 k-points, bands at 186 k-points): 19 s on 4 vCPUs (AMD EPYC).", "r²SCAN single point with band energies, 4 runs (6 atoms, 400 k-points): from 11 s (bands at 320 k-points) to 21 s (bands at 1,403 k-points) on 16 vCPUs (AMD EPYC), summing to 61 s.", "BoltzTraP2, band interpolation and Boltzmann transport, 3 runs (6 atoms, 5 bands): from 4 s (186 irreducible k-points) to 8 s (1,403 irreducible k-points) on 4 vCPUs (AMD EPYC), summing to 16 s.", "Together these used 19 vCPU-minutes."]}}